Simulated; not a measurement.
{"formula": "Sc2S3", "space_group": "R-3c", "property": "relaxed structure and formation energy", "method": {"name": "r²SCAN", "program": "dft", "known_error": "On compounds other than oxides and halides in our tests, it missed measured formation enthalpies by 0.06 eV per atom and volumes by 1.6% on average. Its competing phases and elements may have used any of our builds. Put on one zero, their energies agreed within 0.13 meV per atom in nine of ten, but about one magnetic run in fifty ended in another state."}, "notes": ["A learned potential took the relaxation's first steps, and DFT finished it. No distortion of lower symmetry was looked for, except any that an order of spins or orbitals brings, so the crystal may be unstable against one.", "The hull is built from a list of measured and predicted phases of these elements, in the same method. Most of those were relaxed by a learned potential and then loosely by DFT, which in a few left the potential's cell as it was.", "In our tests the cohesive energies of 22 transition metals missed by 0.4 eV per atom on average, and a compound carries its elements' errors in proportion.", "The formation energy is relative to hcp Sc (ferromagnetic in r²SCAN, unlike the real metal; the moments lower that metal by about 40 meV per Sc atom) and orthorhombic S₈.", "The gap in r²SCAN is typically 20 to 30% too narrow, by our tests."], "structure": {"cell": {"a": 6.452, "c": 17.621}, "sites": [["Sc", "12c", 0, 0, 0.1537], ["S", "18e", 0.3087, 0, 0.25]], "relaxed_in": "r²SCAN", "before_relaxation": {"source": "a calculated one from the Alexandria database", "space_group": "R-3c", "cell": {"a": 6.47, "c": 17.655}, "sites": [["Sc", "12c", 0, 0, 0.154], ["S", "18e", 0.3089, 0, 0.25]]}}, "values": {"formation_energy_eV_per_atom": -2.16, "energy_above_hull_meV_per_atom": 37, "cohesive_energy_eV_per_atom": 5.54, "band_gap_eV": 1.91, "gap_is_direct": false, "least_direct_gap_eV": 2.08, "density_g_per_cm3": 2.92, "volume_Å3_per_atom": 21.18, "magnetic_order": "none", "dimensions_of_bonding": 3, "is_polar": false, "nearest_neighbours_Å": {"Sc–S": 2.55}, "neighbours": {"Sc": "6 S (3 at 2.55 and 3 at 2.62 Å) [ScS₆ octahedron, angles 82 to 98°]", "S": "4 Sc (2 at 2.55 and 2 at 2.62 Å)"}, "shortest_distances_of_other_pairs_Å": {"Sc–Sc": 3.4}, "lowest_mixture_of_other_formulas": [{"formula": "Sc5S7", "space_group": "C2/m", "share_of_atoms": 0.96, "formation_energy_eV_per_atom": -2.158, "structure_is_by_analogy": true}, {"formula": "S", "share_of_atoms": 0.04}], "energy_above_that_mixture_meV_per_atom": -89}, "measured": ["Measured on Sc2S3 (Fddd): band gap 2.53 eV (powder, diffuse reflection spectroscopy).", "Measured on Sc2S3 (Fddd): band gap 2.8 eV.", "Measured on Sc2S3 (Fddd): cohesive energy 5.71 eV per atom (heats of formation).", "Measured on Sc2S3 (Fddd): density 2.91 g/cm³.", "Measured on Sc2S3 (orthorhombic, Fddd): density 2.91 g/cm³ (298 K).", "Measured on Sc2S3 (Fddd): formation enthalpy -1171.5 kJ/mol (298 K).", "Measured on Sc2S3 (Fddd): optical gap 2.53 eV (at an unstated temperature, by diffuse reflectance, on a powder)."], "notes_on_the_results": {"notes": ["Through its 6 S, Sc shares a face with 1 Sc, edges with 3 Sc, and corners with 9 Sc (Sc–S–Sc 122 to 133°).", "The crystal lies 37 meV per atom above another structure of this formula, one from the Materials Project in space group Fddd. That structure has a formation energy of −2.197 eV per atom and 21.4 Å³ per atom, and is listed with 20 atoms in its primitive cell. On its own mesh of k-points, that structure's gap is 1.4 eV in r²SCAN. The Materials Project or the COD lists a sample in that space group.", "No moments survive from a start with parallel spins.", "The band gap is indirect, from Γ to a point near k = (0.3, 0.31, 0.1). The least direct gap lies at Γ. Here k is in the reciprocal axes of the conventional cell."]}, "run_times": {"relaxation_and_ground_state": ["The learned potential PET-MAD, first guess at the structure, which DFT may not use (10 atoms): 16 s on 4 vCPUs (AMD EPYC).", "r²SCAN single point, 2 runs (10 atoms): 7 s (50 k-points, spin-polarised) and 8 s (6×6×6 k-mesh) on 4 vCPUs (AMD EPYC).", "r²SCAN relaxation (10 atoms, 50 k-points, 4 steps): 7 s on 4 vCPUs (AMD EPYC).", "r²SCAN single point with band energies, 3 runs (10 atoms, 50 k-points): from 6 s (bands at 15 k-points) to 10 s (bands at 32 k-points) on 4 vCPUs (AMD EPYC), summing to 26 s.", "Together these used 4.3 vCPU-minutes."]}}